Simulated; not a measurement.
{"formula": "CuGaS2", "space_group": "I-42d", "property": "point defect", "of": {"defect": "F on S's site"}, "method": {"name": "r²SCAN supercell at one k-point, searched from several starting structures in PBEsol, corrected for its size, and set against HSE06's band edges", "program": "VASP 6.6.1, with our DFT code for the band edges and the permittivity, and pydefect 0.10.1 for the correction", "known_error": "Twenty donors' levels were 0.15 eV from measured ones on average, but the seven deeper than 0.1 eV were 0.4 off and the worst 1.4; formation energies were 0.5 eV off for Schottky and Frenkel pairs, nearly all in halides, and a like calculation of neutral oxygen vacancies was 0.8 eV off."}, "notes": ["Charges from +1 to −3 were calculated, in a supercell of 48 atoms whose images lie 9.9 Å apart. There, at one mean-value k-point, away from Γ, VASP relaxed 18 defect structures with PBEsol, and then, with r²SCAN, the best at each charge that the defect held. A relaxation stops, often at its first step in the second functional, once it is predicted to gain under 4 meV more in the first or 8 meV in the second, and that gain is counted. One that runs out of steps may have up to 50 meV left. The size correction (after Kumagai and Oba) uses a static permittivity of 9.5 to 10.2 by axis.", "F₂ is taken as no richer than at 1000 K and 1 bar, and all else is at 0 K.", "The remaining notes are on the crystal's structure and ground state.", "r²SCAN puts Cu's and Ag's filled d levels too high, so such a compound's gap is typically 0.6 to 1.1 eV too narrow, and can close."], "caution": "Some of these results are doubtful; see the notes after them.", "values": {"host_band_gap_eV": 2.15, "stable_charges": [1, -1], "transition_levels": [{"charges": "+1/-1", "above_valence_band_eV": 1.34, "below_conduction_band_eV": 0.8}], "formation_energy_with_fermi_level_at_valence_band_top_eV": {"+1": 0.51, "0": 2.16, "-1": 3.2, "-2": 5.93, "-3": 8.34}, "formation_energy_with_fermi_level_in_mid_gap_eV": 1.59, "growth_for_these_energies": {"favours_the_defect": "most", "chemical_potentials_from_elements_at_0_K_eV": {"F": -3.75, "S": -1.23}, "in_equilibrium_with": ["solid Cu₃Ga from the Materials Project", "solid GaF₃ from the Materials Project"]}}, "structure": {"cell": {"a": 5.319, "c": 10.511}, "sites": [["Cu", "4a", 0, 0, 0], ["Ga", "4b", 0, 0, 0.5], ["S", "8d", 0.25, 0.25, 0.125]], "relaxed_in": "r²SCAN", "starting_structure": "a measured one from the Crystallography Open Database"}, "ground_state": {"method": "r²SCAN", "program": "our DFT code", "energy_above_hull_meV_per_atom": 0, "magnetic_order": "none"}, "notes_on_the_results": {"notes": ["Aligned by the mean electrostatic potential, HSE06's valence-band top lies 0.71 eV below r²SCAN's, and its conduction-band bottom 0.18 eV above r²SCAN's, whose gap is 1.26 eV with the supercell's settings. Unless it is said below, a deep level stays put while those edges move, so its depth changes by that edge's shift.", "The level (+1/−1) takes more than one electron at once (negative U), and there the charge 0 lies 0.31 eV higher.", "At a charge of +1, it has 2 Ga at 1.98 Å, where S had 2 Cu at 2.29 Å and 2 Ga at 2.29 Å, and lies 0.7 Å off the site. At a charge of −1, it has 1 Ga at 1.98 Å and 2 Cu at 2.24 to 2.30 Å, where S had 2 Cu at 2.29 Å and 2 Ga at 2.29 Å, and lies 1.0 Å off the site.", "The following capture's numbers are only for information, and aren't settled, since its level may in truth be shallow. At a charge of 0 the defect can capture an electron from the conduction-band bottom, which frees 1.11 eV. The atoms then rearrange, by 10.7 amu^½ Å in mass-weighted distance, and give 1.24 eV to phonons, which is more than that, so it gives off no light. Of that relaxation, 0.11 eV is the correction for the cell's size, mostly for the ions' polarisation beyond it. The motion and its forces are only those within the cell. An atom moves by 1.5 Å or more, so that distance is too long if a like site lies nearer. By the forces that set off that motion, the phonons' mean energy is 19 meV, and so the Huang–Rhys factor is 64. The two states' parabolas cross 0.00 eV up, which is the classical barrier to capture without light. Any error in HSE06's gap passes into these energies. This capture is at the level (0/−1), 1.04 eV above the valence-band top and 1.11 eV below the conduction-band bottom. That isn't among the levels above, since the state at a charge of 0 misses being stable by 0.31 eV where it comes nearest. In that state, with one unpaired electron and 41% of the atoms' spin on one Ga, it has 2 Ga at 1.87 to 2.28 Å, where S had 2 Cu at 2.29 Å and 2 Ga at 2.29 Å, and lies 0.6 Å off the site.", "The size correction reaches 2.0 eV, so the energy at a charge of −3 is less sure. Only the nearest neighbours are listed, so longer bonds may be left out."]}, "run_times": {"this_property": ["Our DFT code, r²SCAN single point (8 atoms, 75 k-points): 6 s on 4 vCPUs (AMD EPYC).", "Our DFT code, HSE06 single point (8 atoms, 5×5×5 k-mesh): 29 s on 16 vCPUs (AMD EPYC).", "Our DFT code, r²SCAN single point with band energies (8 atoms, 147 k-points, bands at 4 k-points): 5 s on 4 vCPUs (AMD EPYC).", "Our DFT code, r²SCAN DFPT Γ-point phonons, permittivity and Born charges with their ground state (8 atoms, 147 k-points, 147-point k-mesh for the density and further k-points of its own for the field's response): 31 s on 16 vCPUs (AMD EPYC).", "pydefect, finite-size charge corrections, 24 runs: 2 to 3 s each on 4 vCPUs, summing to 49 s.", "Its runs, timed or not, include those on the perfect crystal, and any on an element, but not those behind its hull of competing phases."]}}